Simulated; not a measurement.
{"formula": "Cs2KAmCl6", "space_group": "Fm-3m", "property": "magnetic ground state among collinear orders", "method": {"name": "r²SCAN+rVV10", "program": "dft", "known_error": "On compounds of Ce, Yb and the actinides in our tests, it told rightly whether a magnet has a net moment or is an antiferromagnet in 29 of 41, and gave moments to 30 of 43 that have no magnetic order."}, "notes": ["The moments are spins alone, and a site's is that within a sphere whose radius is about 0.4 of its atom's shortest bond.", "The values with spin–orbit coupling rest on a further run, with no atom moved and the spins started along c. All the others leave it out.", "Nearly all the compounds of Am from which the hull is built are copies of like elements' compounds, so a missing competing phase is likelier than usual.", "A partly filled 5f shell has several states in r²SCAN, and a calculation can end in one that is up to 0.1 eV per atom above the lowest, with another gap and another ranking of the magnetic orders. In our tests against measurement, r²SCAN bound trivalent americium too weakly, by about 0.8 eV for each Am atom, and tetravalent by 0.4. So it can make americium divalent where it really isn't.", "The moments on americium are the spins alone, without the orbital moment. In trivalent americium, the usual kind, the orbital moment cancels the spin, so americium may really have no moment.", "r²SCAN puts the filled 5f levels of americium too high and the empty ones too low, so the real gap may be much wider than r²SCAN's, as it was by 1.5 to 2 eV in our tests of three dioxides.", "With spin–orbit coupling a gap in r²SCAN+rVV10 is usually too narrow, so it needn't be nearer the real one than the gap without."], "caution": "Some of these results are doubtful; see the notes after them.", "structure": {"cell": {"a": 11.209}, "sites": [["Cs", "8c", 0.25, 0.25, 0.25], ["K", "4a", 0, 0, 0], ["Am", "4b", 0.5, 0.5, 0.5], ["Cl", "24e", 0.2605, 0, 0]], "relaxed_in": "r²SCAN+rVV10", "starting_structure": "a guess, made by putting other elements into another crystal's structure, with its cell estimated from like compounds, by learned potentials and a fit to DFT's volumes"}, "values": {"magnetic_order": "ferromagnetic", "kind_of_order_is_decided_in_this_method": false, "net_moment_μB_per_formula_unit": 6.0, "magnetisation_T": 0.2, "site_moments_μB": {"Am": 5.71}, "with_spin_orbit": {"sizes_of_spin_moments_μB": {"Am": 5.51}, "net_spin_moment_μB_per_formula_unit": 5.83}, "without_it_on_the_same_k_points": {"sizes_of_spin_moments_μB": {"Am": 5.71}, "net_spin_moment_μB_per_formula_unit": 6.0}, "list_of_orders_from_another_structure_or_filling": [{"order": "parallel spins", "energy_meV_per_magnetic_atom": 0}, {"order": "spins opposed in all of the Am–Am pairs at 7.87 Å", "energy_meV_per_magnetic_atom": 0.3}, {"order": "spins opposed in 1/3 of the Am–Am pairs at 7.87 Å", "energy_meV_per_magnetic_atom": 14.7}]}, "ground_state": {"method": "r²SCAN+rVV10", "program": "dft", "energy_above_hull_meV_per_atom": 30}, "notes_on_the_results": {"notes": ["By their coarse meshes of k-points, the list's energies can be several meV off.", "The runs in the list of orders had another structure, spin state or filling of the orbitals than the ground state, so their energies don't measure the coupling of its spins.", "The magnetic order is undecided, since the lowest states are too close to rank with confidence. One of them has opposed spins and no net moment, and the values are for another.", "This is the lowest state found from ten collinear starts. The list's distances and energies, per Am, are from rougher runs with fewer k-points, on one structure close to the final one. With the two compared states relaxed and with the full k-points, the best other state lies 0.4 meV per Am higher. In the rougher runs, an opposed order at +0.3 meV per Am has a gap in r²SCAN+rVV10 that is 0.09 eV wider than parallel spins'.", "Parallel spins gain 274 meV per Am on leaving the crystal's symmetry, under which the electrons share a degenerate level's orbitals equally. That comes from filling some of those orbitals rather than others, together with the distortion, and mostly from the filling if the atoms hardly move.", "Spin–orbit coupling, which the search of orders leaves out, splits an f shell's levels by itself, so the real crystal may gain nothing by distorting.", "A distortion to a lower symmetry strains the crystal by up to 1.5%, which is averaged out in the structure that is given."]}}